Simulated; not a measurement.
{"formula": "Ni5GaS", "space_group": "P4/mmm", "property": "optical response and colour of a metal", "method": {"name": "r²SCAN", "program": "dft", "known_error": "In our tests on 21 metals, its reflectance near 633 nm missed the measured one by 4 percentage points in the median, but by 19 to 28 in copper, TiN and AuAl₂, and in an earlier test by 38 in VN."}, "notes": ["The spectrum is that of independent particles, without local fields or spin–orbit coupling. The free electrons' damping isn't calculated, but taken as 0.1 eV. The transitions between bands are smeared by 0.1 eV, and their lifetimes, which would smooth peaks and dips, are left out.", "A reflectance is a flat surface's at normal incidence, and the colour is that of its mirror reflection in daylight. They and ε are means over polarisations. The film is free-standing and has that mean ε, and the sunlight is AM1.5G. The sphere is far smaller than the wavelength, and a value for a range is a mean over photon energy.", "The lowest plasmon is taken as the first energy at which ε₁ rises through zero with an ε₂ under 2, or under 5 if that zero is sharp. The strongest peak of energy loss can lie far higher. Over 8 eV ε₁ often grazes zero, so the plasmon can be many eV wide, and another zero could have counted. Its energy hasn't been tested against measurement."], "values": {"unscreened_plasma_energy_of_free_electrons_eV": 2.88, "least_unscreened_plasma_energy_over_polarisations_eV": 2.81, "polarisation_of_plasmon_and_onset": "none, as they are those of the mean ε", "lowest_plasmon_eV": 20.51, "interband_onset_eV": null, "reflectance_percent": {"450 nm": 56, "550 nm": 63, "633 nm": 63, "650 nm": 63}, "permittivity_at_633_nm": {"ε1": -7.8, "ε2": 23}, "interband_ε2": {"0.5 eV": 63, "0.75 eV": 54, "1 eV": 54, "1.25 eV": 52, "1.5 eV": 34, "2 eV": 22, "3 eV": 8.0, "5 eV": 7.2}, "plasmonic_quality_−ε1/ε2_at_633_nm": 0.34, "colour_CIELAB": {"L*": 83, "a*": -2, "b*": 7, "C*": 7}, "sunlight_absorbed_by_an_opaque_piece_percent": 37, "daylight_through_a_10_nm_film_percent": 24, "width_of_hyperbolic_range_eV": 0.0, "absorption_of_a_small_sphere_in_water_um2_per_um3": {"400 to 700 nm": 21, "700 to 1350 nm": 3.6}, "mean_interband_ε2_from_800_to_2500_nm": 50}, "structure": {"cell": {"a": 3.575, "c": 6.195}, "sites": [["Ni", "1a", 0, 0, 0], ["Ni", "4i", 0, 0.5, 0.2856], ["Ga", "1c", 0.5, 0.5, 0], ["S", "1b", 0, 0, 0.5]], "relaxed_in": "r²SCAN", "starting_structure": "a calculated one, made by putting other elements into a structure from the Materials Project or the Crystallography Open Database and relaxing it with the learned potential PET-OMat"}, "ground_state": {"method": "r²SCAN", "program": "dft", "energy_above_hull_meV_per_atom": 16, "magnetic_order": "none"}, "notes_on_the_results": {"notes": ["The free electrons' plasma energy is 2.88 eV (2.9 across c and 2.8 along c). The mean ε₁ first rises through zero at 0.26 eV, but with an ε₂ of 95 that is too damped to count as a plasmon. The lowest zero that is sharp, or has little loss, is the plasmon at 20.51 eV.", "Up to 8 eV, the mean ε₂ of the transitions between bands has a local peak of 79 at 0.4 eV. It is already over 1 at 0.3 eV, the lowest energy that is looked at, so no onset is given. A clear window, in which it stays under 1 just above the plasmon, is looked for only where the plasmon lies under 5 eV.", "At 633 nm, depending on the polarisation, it reflects 62% across c and 65% along c, a contrast of 3 points.", "The absorption of a small sphere of it in water has no strong, clear peak between 0.5 and 5 eV, but rises to 55 μm² per μm³ by 5 eV. The sphere's plasmon needs ε₁ near −3.5 and a small ε₂.", "From 5.60 eV to 6.07 eV, ε₁ is negative for one polarisation and positive for another, and that is the widest of several such stretches. But to count as hyperbolic it has to be larger in size than ε₂ in both, and no such range is 0.05 eV wide. Within that stretch it comes nearest at 5.76 eV, where ε is 0.60 + 6.6i across c and −0.86 + 7.7i along c."]}, "run_times": {"this_property": ["r²SCAN single point with independent-particle optics (7 atoms, 720 k-points, 52 empty bands, k·p interpolation between the k-points): 22 min on 4 vCPUs (AMD EPYC)."]}}